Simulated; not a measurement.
{"formula": "Ba3CaRu2O9", "space_group": "P-3m1", "property": "vacancy", "of": {"defect": "Ca vacancy", "charge": 0}, "method": {"name": "r²SCAN supercell, relaxed in a fixed cell", "program": "dft", "known_error": "In 25 pure metals the vacancy's energy was 0.3 eV from the measured one on average and up to 1.1 eV off, and five vacancies other than O's in compounds with a gap were 0.2 to 1.1 eV too low; no alloy or metallic compound was checked, and of magnetic compounds only two oxides, whose O vacancies were 0.3 and 0.9 eV too high."}, "notes": ["It is in an antiferromagnetic supercell of 90 atoms that repeats every 10.1 Å.", "In the compound the chemical potential of Ca is at most its element's, and wherever it is lower, the vacancy costs less by as much.", "Only the neutral defect was calculated, though in a crystal with a gap a charged one may cost less.", "The remaining notes are on the crystal's structure and ground state.", "r²SCAN can choose the wrong magnetic order, or give one to a crystal that really has none."], "caution": "Some of these results are doubtful; see the notes after them.", "structure": {"cell": {"a": 5.814, "c": 7.162}, "sites": [["Ba", "1a", 0, 0, 0], ["Ba", "2d", "1/3", "2/3", 0.3287], ["Ca", "1b", 0, 0, 0.5], ["Ru", "2d", "1/3", "2/3", 0.838], ["O", "3e", 0.5, 0, 0], ["O", "6i", 0.1794, 0.8206, 0.687]], "relaxed_in": "r²SCAN", "starting_structure": "a calculated one from the Materials Project"}, "values": {"formation_energy_with_its_atom_put_in_its_element_eV": 7.78, "the_same_with_no_atom_moved_eV": 8.53, "element_as": "fcc Ca (space group Fm-3m)", "change_of_net_moment_muB": 0.0}, "ground_state": {"method": "r²SCAN", "program": "dft", "energy_above_hull_meV_per_atom": 0, "magnetic_order": "antiferromagnetic"}, "notes_on_the_results": {"notes": ["Relaxing moves the nearest atoms: 6 O by 0.05 Å outwards.", "The crystal's gap in r²SCAN is 1.25 eV, and the vacancy leaves 2.0 holes in the valence band or near it.", "Many real oxides, nitrides and halides trap a hole on one or two anions beside a cation's vacancy, and a functional without exact exchange tends to spread it. So such a vacancy's empty levels may lie much deeper in the gap, and nothing here shows that it is a shallow acceptor.", "A learned potential (PET-OMat) gave DFT its first guess, and found no other low minimum by pushing the atoms around this vacancy. Two further starting structures for DFT had a new bond between two of the vacancy's anions. Those gave no clearly lower form. Also relaxed: the same site from a starting structure with bonded anions, 2.70 eV higher (its largest move is O's 0.88 Å and its shortest new contact is O–O at 1.49 Å).", "The remaining notes are on the crystal's structure and ground state.", "Without a U, the gap in r²SCAN of a compound with moments on an open d shell can be several times too narrow.", "The ground state leaves out spin–orbit coupling, which is strong on Ru, and can change or remove the moments, and with them the order and any gap."]}, "run_times": {"this_property": ["The learned potential PET-OMat, relaxations of a supercell with a vacancy (89 atoms, 1 defect position): 47 s on 16 vCPUs (AMD EPYC).", "r²SCAN relaxation in a fixed cell, 4 runs (2×2×2 k-mesh, spin-polarised): from 31 s (90 atoms, 4 steps) to 3.7 min (89 atoms, 9 steps) on 16 vCPUs, summing to 7.4 min.", "r²SCAN single point, 4 runs (89 atoms, spin-polarised): from 30 s (2×2×2 k-mesh) to 2.0 min (18 k-points) on 16 vCPUs (Intel Xeon), summing to 4.2 min.", "r²SCAN single point, 2 runs (15 atoms, spin-polarised): 29 s (48 k-points) and 45 s (108 k-points) on 4 vCPUs (Intel Xeon).", "Together these used 3.4 vCPU-hours.", "Its runs, timed or not, include those on the perfect crystal, but not any shared ones behind its element's energy."]}}